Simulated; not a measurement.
{"formula": "Zn4SeS3", "space_group": "P-43m", "property": "a dopant's or impurity's charge states, levels and formation energy", "of": {"defect": "interstitial Cr"}, "series": ["Guests between the atoms in Zn4SeS3 (P-43m)", "Cr between the atoms in different crystals"], "results": {"r²SCAN": {"method": {"name": "r²SCAN supercell at one k-point, searched from several starting structures in PBEsol, corrected for its size, and set against HSE06's band edges, with the energies of the states that are stable or nearly so from a larger supercell of 96 atoms", "program": "VASP 6.6.1 for the supercells and the alignment of the band edges, and our DFT code for the host's permittivities, gap in HSE06 and competing phases, with our own scripts for the search, the relaxations and the size correction", "known_error": "As it's run here, against 10 measured levels of interstitials (all in Si or Ge), this method was 0.08 eV off on average, or 7% of the gap (18% at worst), where guessing mid-gap is 27% off. Any that it didn't find in the gap (2) count as at its edge. That passed our mark. The tests of the method as it's run here weren't blind: the calculation, and our rules for which values count, were refined after results on those cases had been seen, though nothing was fitted to them. Formation energies were checked only for 8 interstitial 3d metals in Si, and were 0.43 eV (16%) from measured ones on average, and mostly too low.", "formation_energies": "They are VASP's, all raised by 0.05 eV, which is our DFT code's difference from it on single points at a charge of +1, each with its own elements. That is because VASP's PAW files here are lighter."}, "values": {"host_band_gap_in_HSE06_eV": 3.03, "stable_charges": [3, 2, 1, 0], "transition_levels": [{"charges": "+3/+2", "above_valence_band_eV": 0.13, "below_conduction_band_eV": 2.9}, {"charges": "+2/+1", "above_valence_band_eV": 0.98, "below_conduction_band_eV": 2.05}, {"charges": "+1/0", "above_valence_band_eV": 2.92, "below_conduction_band_eV": 0.12}], "formation_energy_with_fermi_level_at_valence_band_top_eV": {"+3": -0.7, "+2": -0.57, "+1": 0.42, "0": 3.33, "-1": 6.46, "-2": 10.24}, "formation_energy_with_fermi_level_in_mid_gap_eV": 1.93, "growth_for_these_energies": {"favours_the_defect": "most", "chemical_potentials_from_elements_at_0_K_eV": {"Cr": -0.06}, "in_equilibrium_with": ["the phases into which the crystal would decompose, in its place", "solid CrZn₂ (structure by analogy)", "solid ZnS from the Materials Project", "solid ZnCr₂S₄ from the Materials Project"]}, "unpaired_electrons": {"+3": 3, "+2": 4, "+1": 5, "0": 4}, "capture_of_a_carrier": {"charge_before": 2, "captures": "electron", "zero_phonon_line_eV": 2.05, "relaxation_energy_eV": 0.54, "mean_phonon_energy_meV": null, "huang_rhys_factor": null, "classical_barrier_to_nonradiative_capture_eV": null, "emission_peak_if_radiative_eV": 1.51, "emission_width_at_300_K_eV": null}}, "bader_charges": {"method": "Bader's partition of r²SCAN's density in our DFT code, on VASP's structures and spins, in units of e. They are usually much smaller than formal charges.", "by_the_cell's_charge": {"+3": {"guest": 1.33, "nearest_neighbours": [{"element": "Zn", "count": 4, "mean_charge": 0.93, "in_the_perfect_crystal": 0.93}, {"element": "Se", "count": 2, "mean_charge": -0.81, "in_the_perfect_crystal": -0.84}, {"element": "S", "count": 4, "mean_charge": -0.95, "in_the_perfect_crystal": -0.97}]}, "+2": {"guest": 1.16, "nearest_neighbours": [{"element": "Zn", "count": 4, "mean_charge": 0.91, "in_the_perfect_crystal": 0.93}, {"element": "Se", "count": 2, "mean_charge": -0.86, "in_the_perfect_crystal": -0.84}, {"element": "S", "count": 4, "mean_charge": -0.98, "in_the_perfect_crystal": -0.97}]}, "+1": {"guest": 0.85, "nearest_neighbours": [{"element": "Zn", "count": 6, "mean_charge": 0.91, "in_the_perfect_crystal": 0.93}, {"element": "Se", "count": 1, "mean_charge": -0.9, "in_the_perfect_crystal": -0.84}, {"element": "S", "count": 3, "mean_charge": -1.04, "in_the_perfect_crystal": -0.97}]}, "0": {"guest": 0.79, "nearest_neighbours": [{"element": "Zn", "count": 1, "mean_charge": 0.44, "in_the_perfect_crystal": 0.93}, {"element": "Se", "count": 1, "mean_charge": -0.92, "in_the_perfect_crystal": -0.84}, {"element": "S", "count": 3, "mean_charge": -1.03, "in_the_perfect_crystal": -0.97}]}}}, "second_code": {"method": "Our DFT code repeated the stable states in r²SCAN as single points on VASP's structures and spins, with its own PAW files and its own energies of the elements. It then searched each for a lower electronic state, with the spin free and the atoms held. The structures, the band edges, any change in a larger supercell and any hydrogen-like estimate are taken from the first calculation, so those aren't checked.", "levels_above_valence_band": {"(+3/+2)": {"VASP_eV": 0.13, "dft_eV": 0.17, "difference_as_percent_of_the_gap": 1.5}, "(+2/+1)": {"VASP_eV": 0.98, "dft_eV": 1.03, "difference_as_percent_of_the_gap": 1.6}, "(+1/0)": {"VASP_eV": 2.92, "dft_eV": 2.91, "difference_as_percent_of_the_gap": -0.3}}, "formation_energy_from_the_elements_in_mid_gap": {"VASP_eV": 1.82, "dft_eV": 1.87, "difference_as_percent": 2.9}, "search_by_charge": {"+3": "It found no state more than 0.05 eV lower.", "+2": "It found no state more than 0.05 eV lower.", "+1": "It found no state more than 0.05 eV lower.", "0": "It found no state more than 0.05 eV lower."}}}, "HSE06": {"method": {"name": "HSE06 supercell at one k-point, with the atoms relaxed from where r²SCAN left them after a search in PBEsol, and also from where the other hybrid did, and corrected for its size, with r²SCAN's changes of energy in a larger supercell of 96 atoms", "program": "Our DFT code, after the semilocal runs in VASP 6.6.1, with our own scripts for the search, the relaxations and the size correction", "known_error": "As it's run here, against 9 measured levels of interstitials (all in Si or Ge), this method was 0.13 eV off on average, or 12% of the gap (28% at worst), where guessing mid-gap is 26% off. Any that it didn't find in the gap (2) count as at its edge. That missed our pass mark, since it lacked over a fifth of the levels. It gave no value for 1 more. The tests of the method as it's run here weren't blind: the calculation, and our rules for which values count, were refined after results on those cases had been seen, though nothing was fitted to them."}, "values": {"host_band_gap_eV": 3.03, "stable_charges": [2, 1, 0], "further_charges_may_be_stable": true, "transition_levels": [{"charges": "+2/+1", "above_valence_band_eV": 1.1, "below_conduction_band_eV": 1.94}, {"charges": "+1/0", "above_valence_band_eV": null, "below_conduction_band_eV": null}], "capture_of_a_carrier": {"charge_before": 2, "captures": "electron", "zero_phonon_line_eV": 1.94, "relaxation_energy_eV": 0.58, "mean_phonon_energy_meV": null, "huang_rhys_factor": null, "classical_barrier_to_nonradiative_capture_eV": null, "emission_peak_if_radiative_eV": 1.36, "emission_width_at_300_K_eV": null}}}, "DD-RSH-CAM": {"method": {"name": "DD-RSH-CAM supercell at one k-point, with the atoms relaxed from where r²SCAN left them after a search in PBEsol, and also from where the other hybrid did, and corrected for its size, with r²SCAN's changes of energy in a larger supercell of 96 atoms", "program": "Our DFT code, after the semilocal runs in VASP 6.6.1, with our own scripts for the search, the relaxations and the size correction", "known_error": "As it's run here, against 9 measured levels of interstitials (all in Si or Ge), this method was 0.23 eV off on average, or 20% of the gap (54% at worst), and mostly too high, where guessing mid-gap is 26% off. Any that it didn't find in the gap (2) count as at its edge. That missed our pass mark, since it lacked over a fifth of the levels. It gave no value for 1 more. The tests of the method as it's run here weren't blind: the calculation, and our rules for which values count, were refined after results on those cases had been seen, though nothing was fitted to them."}, "values": {"host_band_gap_eV": 3.71, "stable_charges": null, "transition_levels": [{"charges": "+2/+1", "above_valence_band_eV": 1.8, "below_conduction_band_eV": 1.91}, {"charges": "+1/-1", "above_valence_band_eV": null, "below_conduction_band_eV": null}], "capture_of_a_carrier": {"charge_before": 2, "captures": "electron", "zero_phonon_line_eV": 1.91, "relaxation_energy_eV": 0.43, "mean_phonon_energy_meV": null, "huang_rhys_factor": null, "classical_barrier_to_nonradiative_capture_eV": null, "emission_peak_if_radiative_eV": 1.48, "emission_width_at_300_K_eV": null}}}}, "agreement": "The functionals r²SCAN and HSE06 agree that this defect can turn positive (a donor level), but not on its charges: in r²SCAN it is stable at a charge of +3, +2, +1 and 0; in HSE06 at +2, +1 and 0. A level counts here however deep it is, and needn't dope the crystal. Further charges may be stable in HSE06. The defect has no settled list of charges in DD-RSH-CAM. The one level that can be compared is (+2/+1): r²SCAN, HSE06 and DD-RSH-CAM put it 32%, 36% and 49% of the way up their gaps, and differ by 17% of the gap. Levels that aren't settled in HSE06 and DD-RSH-CAM are left out of this comparison, and may differ more. These results aren't independent: the hybrids start from r²SCAN's structures and spins, or from each other's, and try no other charge, and r²SCAN takes HSE06's band edges.", "formation_energy_from_the_elements_in_mid_gap": {"about": "The guest comes from its element at 0 K, and any atom that it replaces returns to its own, so no compound limits their chemical potentials. The Fermi level is in the middle of HSE06's gap, and each method has its own lowest charge there. The elements have r²SCAN's structures and magnetic orders in each method, but for weak moments and moves worth under 0.05 eV, and any change that r²SCAN found in a larger supercell is added in each. Unless it's noted otherwise, the r²SCAN and rev-vdW-DF2 values are VASP's, shifted by our DFT code's difference from it on single points in r²SCAN. The HSE06 value comes from the same code and supercells as its levels, with no dispersion forces. The rev-vdW-DF2 value comes from single points in VASP on r²SCAN's structures and spins, at each charge within 0.5 eV of the lowest in r²SCAN. HSE06's and rev-vdW-DF2's formation energies haven't been checked against measurements.", "r²SCAN": {"program": "VASP, shifted towards our DFT code", "charge": 1, "energy_eV": 1.87}, "HSE06": {"no_value": "It isn't settled in this method."}, "rev-vdW-DF2": {"program": "VASP, shifted towards our DFT code", "charge": 1, "energy_eV": 2.41}, "agreement": {"on_the_sign": "they agree", "spread_eV": 0.54, "spread_as_percent_of_the_mean_size": 25}}, "explaining_quantities": {"about": "These are for the first supercell, and the charges that came out stable, except those whose energy is only an estimate. Each functional relaxes from the last one's structure, and stops once it's predicted to gain under 8 meV more (16 in r²SCAN, after its first step), so distances may be a few hundredths of an Å off its own minimum, or still the last one's. One k-point can split bonds that should be equal, by as much as 6% for a soft centre in a narrow gap, and so a splitting of that size doesn't show a real distortion. A guest's move off its site may be false too. Orbitals are Kohn–Sham ones at the supercell's one k-point, which misses the band edges, and count from that functional's own valence-band top with no correction for the cell's charge, so they aren't transition levels. The nearest atoms needn't all be bonded.", "host_band_edges_on_r²SCAN's_structure_with_the_mean_potentials_aligned": {"r²SCAN": {"valence_band_top_eV": 0.0, "conduction_band_bottom_eV": 2.4}, "HSE06": {"valence_band_top_eV": -0.42, "conduction_band_bottom_eV": 2.62}}, "host_static_permittivity_in_r²SCAN_principal_values": [8.8, 8.8, 8.8], "r²SCAN": {"moments_and_shares": "within VASP's atomic spheres", "by_charge": {"+3": {"no_atom_moved_in_this_functional": true, "nearest_atoms_Å": {"S": [2.55, 2.56, 2.57, 2.57], "Se": [2.65, 2.65], "Zn": [2.69, 2.69, 2.71, 2.71]}, "largest_move_of_a_host_atom_Å": 0.33, "the_cell's_moment_μB": 3, "moment_on_the_guest_μB": 2.83, "highest_filled_orbital": {"eV": -0.55, "percent_on_the_guest": 2}, "lowest_empty_orbital": {"eV": 0.59, "percent_on_the_guest": 66}}, "+2": {"nearest_atoms_Å": {"Se": [2.63, 2.63], "Zn": [2.66, 2.66, 2.67, 2.66], "S": [2.68, 2.68, 2.69, 2.74]}, "largest_move_of_a_host_atom_Å": 0.29, "the_cell's_moment_μB": 4, "moment_on_the_guest_μB": 3.37, "highest_filled_orbital": {"eV": 0.52, "percent_on_the_guest": 70}, "lowest_empty_orbital": {"eV": 1.14, "percent_on_the_guest": 71}}, "+1": {"no_atom_moved_in_this_functional": true, "nearest_atoms_Å": {"S": [2.4, 2.4, 2.41], "Se": [2.55], "Zn": [2.75, 2.76, 2.77, 2.87, 2.88, 2.89]}, "largest_move_of_a_host_atom_Å": 0.16, "the_cell's_moment_μB": 5, "moment_on_the_guest_μB": 3.64, "highest_filled_orbital": {"eV": 0.97, "percent_on_the_guest": 76}, "lowest_empty_orbital": {"eV": 3.34, "percent_on_the_guest": 26}}, "0": {"nearest_atoms_Å": {"S": [2.33, 2.35, 2.81], "Zn": [2.38, 2.88, 2.89], "Se": [2.73]}, "largest_move_of_a_host_atom_Å": 0.46, "the_cell's_moment_μB": 4, "moment_on_the_guest_μB": 3.36, "highest_filled_orbital": {"eV": 2.0, "percent_on_the_guest": 26}, "lowest_empty_orbital": {"eV": 3.6, "percent_on_the_guest": 25}}}}, "HSE06": {"moments_and_shares": "Hirshfeld's and Voronoi's, in our DFT code", "by_charge": {"+2": {"nearest_atoms_Å": {"Se": [2.6, 2.6], "S": [2.65, 2.66, 2.66, 2.71], "Zn": [2.68, 2.68, 2.68, 2.69]}, "largest_move_of_a_host_atom_Å": 0.31, "the_cell's_moment_μB": 4, "moment_on_the_guest_μB": 3.6, "highest_filled_orbital": {"eV": 0.08, "percent_on_the_guest": 44}, "lowest_empty_orbital": {"eV": 2.35, "percent_on_the_guest": 63}}, "+1": {"nearest_atoms_Å": {"S": [2.41, 2.42, 2.42], "Se": [2.54], "Zn": [2.77, 2.78, 2.78, 2.88, 2.89, 2.89]}, "largest_move_of_a_host_atom_Å": 0.15, "the_cell's_moment_μB": 5, "moment_on_the_guest_μB": 4.05, "highest_filled_orbital": {"eV": 0.75, "percent_on_the_guest": 60}, "lowest_empty_orbital": {"eV": 4.11, "percent_on_the_guest": 11}}}}, "DD-RSH-CAM": {"moments_and_shares": "Hirshfeld's and Voronoi's, in our DFT code", "by_charge": {"+2": {"is_settled": false, "nearest_atoms_Å": {"Se": [2.62, 2.62], "S": [2.65, 2.65, 2.66, 2.71], "Zn": [2.69, 2.69, 2.7, 2.7]}, "largest_move_of_a_host_atom_Å": 0.32, "the_cell's_moment_μB": 4, "moment_on_the_guest_μB": 3.67, "highest_filled_orbital": {"eV": -0.38, "percent_on_the_guest": 22}, "lowest_empty_orbital": {"eV": 3.79, "percent_on_the_guest": 62}}, "+1": {"is_settled": false, "nearest_atoms_Å": {"S": [2.42, 2.42, 2.43], "Se": [2.54], "Zn": [2.78, 2.79, 2.79, 2.88, 2.89, 2.89]}, "largest_move_of_a_host_atom_Å": 0.14, "the_cell's_moment_μB": 5, "moment_on_the_guest_μB": 4.18, "highest_filled_orbital": {"eV": 0.51, "percent_on_the_guest": 53}, "lowest_empty_orbital": {"eV": 4.8, "percent_on_the_guest": 7}}, "-1": {"is_settled": false, "nearest_atoms_Å": {"S": [2.45, 2.49], "Se": [2.58, 2.97], "Zn": [2.58, 2.85, 2.88, 2.95]}, "largest_move_of_a_host_atom_Å": 1.36, "the_cell's_moment_μB": 5, "moment_on_the_guest_μB": 4.31, "highest_filled_orbital": {"eV": 2.37, "percent_on_the_guest": 9}, "lowest_empty_orbital": {"eV": 5.08, "percent_on_the_guest": 9}}}}}, "structure": {"host": {"relaxed_in": "r²SCAN", "relaxed_by": "our DFT code", "cell": {"a": 5.459}, "sites": [["Zn", "4e", 0.2564, 0.2564, 0.2564], ["Se", "1a", 0, 0, 0], ["S", "3c", 0, 0.5, 0.5]], "starting_structure": "an ordered model of a disordered alloy, made by putting other elements into a structure from the Materials Project or the Crystallography Open Database and relaxing it with the learned potential PET-OMat"}, "defect_in_r²SCAN": {"supercell_vectors_Å": [[-5.459, -5.459, 5.459], [-5.459, 5.459, 5.459], [-5.459, 0.0, -10.918]], "the_16_nearest_atoms_from_the_guest_by_charge_Å": {"+3": [["S", 0.0, -2.55, 0.0], ["S", -0.04, 0.02, -2.56], ["S", 0.04, 0.02, 2.57], ["S", 0.0, 2.57, 0.0], ["Se", 2.65, 0.02, 0.01], ["Se", -2.65, 0.02, 0.0], ["Zn", -1.51, 1.57, 1.57], ["Zn", 1.52, 1.57, -1.57], ["Zn", -1.56, -1.56, -1.57], ["Zn", 1.55, -1.56, 1.58], ["Zn", 1.31, -1.36, -4.04], ["Zn", -1.31, -1.35, 4.05], ["Zn", 1.3, -4.06, -1.37], ["Zn", -1.31, -4.06, 1.39], ["Zn", -1.37, 4.04, -1.42], ["Zn", 1.36, 4.04, 1.43]], "+2": [["Se", -2.63, 0.03, -0.01], ["Se", 2.63, 0.03, 0.02], ["Zn", 1.45, 1.61, -1.55], ["Zn", -1.47, -1.56, -1.58], ["Zn", -1.45, 1.61, 1.56], ["Zn", 1.46, -1.56, 1.59], ["S", 0.0, -2.68, 0.0], ["S", -0.01, 0.04, -2.68], ["S", 0.01, 0.04, 2.69], ["S", 0.0, 2.74, 0.0], ["Zn", 1.31, -1.35, -4.08], ["Zn", -1.32, -1.35, 4.09], ["Zn", 1.32, -4.08, -1.38], ["Zn", -1.31, -4.08, 1.39], ["Zn", 1.35, 4.09, 1.43], ["Zn", -1.35, 4.09, -1.43]], "+1": [["S", -1.45, -1.36, 1.35], ["S", 1.36, 1.45, 1.34], ["S", 1.35, -1.36, -1.47], ["Se", -1.47, 1.47, -1.48], ["Zn", 0.01, 0.0, 2.75], ["Zn", 2.76, -0.01, -0.03], ["Zn", -0.01, -2.77, 0.0], ["Zn", -0.02, 2.87, -0.03], ["Zn", -2.88, 0.0, -0.04], ["Zn", -0.03, 0.0, -2.89], ["S", 1.34, -1.34, 4.06], ["S", 4.07, -1.34, 1.32], ["S", 1.34, -4.07, 1.32], ["Se", -1.42, 1.42, 4.05], ["Se", -1.43, -4.06, -1.44], ["Se", 4.07, 1.42, -1.43]], "0": [["S", 1.61, -1.61, -0.51], ["S", -1.6, 1.62, -0.58], ["Zn", -0.35, -0.31, -2.34], ["Se", 1.32, 1.37, 1.96], ["S", -1.46, -1.42, 1.93], ["Zn", -0.08, -2.81, 0.58], ["Zn", -2.83, -0.03, 0.55], ["Zn", 2.87, -0.07, 0.66], ["Zn", -0.11, 2.91, 0.62], ["Zn", -0.12, -0.09, 3.33], ["Se", 1.23, 1.28, -3.5], ["Zn", 2.63, 2.66, -2.1], ["S", 4.04, 1.36, -0.75], ["S", 1.31, 4.09, -0.78], ["S", -1.56, -1.54, -3.81], ["Zn", -2.72, -2.71, -2.15]]}}}, "notes": {"on all the methods": ["Charges from +6 to −4 were calculated, in a supercell of 48 atoms whose images lie 9.5 Å apart. There, at one mean-value k-point, away from Γ, VASP relaxed 216 defect structures with PBEsol, and then, with r²SCAN, the best at each charge that the defect held. A relaxation stops, often at its first step in the second functional, once it is predicted to gain under 4 meV more in the first or 8 meV in the second (16 after its first step), and that gain is counted. One that runs out of steps may have up to 50 meV left. The size correction (after Kumagai and Oba) uses a static permittivity of 8.8. Of the structures in PBEsol, 112 began from random places, at charges of +3, +2, +1, 0 and −1, and one of these came to no usable end. An earlier best structure at each such charge was also relaxed further in PBEsol, towards a tolerance of 0.2 meV. Where PBEsol left other forms near the best there, the lowest few were relaxed in r²SCAN too. Last, twelve in PBEsol began from the best structure of a nearby charge. That stage, with its finds carried to nearby charges, lowered the first supercell's own state by 0.24 eV at +1 and 0.06 eV at 0. Since the first supercell's size can decide between close structures, two more of them, at charges of +2 and +1, were relaxed in r²SCAN in a larger one too. No clearly lower state came of that.", "Only its likeliest places and some random ones were calculated, so a lower one may have been missed.", "A guest that takes a host atom's site, and leaves that atom between the others, can count as this defect too, but the search often misses such forms. The values aren't compared with those of the two as separate defects, which may cost less.", "Only the nearest neighbours are listed, so longer bonds may be left out.", "Every value leaves out spin–orbit coupling, which in r²SCAN narrows the host's gap by 0.05 eV (2%).", "The host was relaxed with its symmetry kept. On a coarser k-mesh that both codes took, VASP's gap with the supercell's PAW files differs from our DFT code's in HSE06 by −0.020 eV (−0.7%), and in DD-RSH-CAM by −0.018 eV (−0.5%).", "DD-RSH-CAM's share of exact exchange comes from the electronic permittivity in r²SCAN, and wasn't made self-consistent. Fitted to the screening in the random-phase approximation on r²SCAN's bands, its inverse range is 1.28 Å⁻¹.", "The search can still miss a lower structure. In 91 settled defects of a random sample, twelve further random starting structures at each charge that they held lowered the least energy at some Fermi level by over 0.1 eV in 11, in r²SCAN's first supercell. The median of those falls was 0.4 eV (17% of the gap), and the largest 1.9 eV. Counting unstable charges too, 27 of 424 states fell by over 0.1 eV. This record's search had one more round than was tested there, and how often that still misses a structure wasn't measured.", "At a charge of +1 and 0, the search's last stage replaced its earlier state, for a gain of under 0.5 eV. That earlier state could still be the lower in a larger supercell or a hybrid.", "To scale any error here, 0.1 eV is 3.3% of this crystal's gap in HSE06. The tests and other runs of ours that the methods' notes cite mostly used earlier builds of the programs."], "on r²SCAN": ["Aligned by the mean electrostatic potential, HSE06's valence-band top lies 0.42 eV below r²SCAN's, and its conduction-band bottom 0.22 eV above r²SCAN's, whose gap is 2.40 eV with the supercell's settings. Unless it is said below, a deep level stays put while those edges move, so its depth changes by that edge's shift.", "With r²SCAN, VASP also relaxed the states that are stable or nearly so in a larger supercell, of 96 atoms whose images lie 13.4 Å apart, and corrected them likewise. That changed their energies by −0.03 eV at +3, +0.03 eV at +2, +0.02 eV at +1, −0.01 eV at 0 and −0.11 eV at −1. The results include those changes, while the structures and the relaxation that follows a capture are the first cell's. Any other charge takes the change of the nearest one that was repeated. Counting from the valence-band top, the first cell alone gave (+3/+2) at 0.07 eV; (+2/+1) at 1.00 eV; (+1/0) at 2.95 eV.", "No negative state was found to be stable in the gap (though the crossing (0/−1) lies only 0.09 eV inside the conduction band).", "At a charge of +3, with three unpaired electrons and 94% of the atoms' spin on one Cr, it has 4 S at 2.56 Å, 2 Se at 2.65 Å and 4 Zn at 2.70 Å. At a charge of +2, with four unpaired electrons and 96% of the atoms' spin on one Cr, it has 2 Se at 2.63 Å, 4 Zn at 2.66 Å and 4 S at 2.68 to 2.74 Å. At a charge of +1, with five unpaired electrons and 92% of the atoms' spin on one Cr, it has 3 S at 2.41 Å, 1 Se at 2.55 Å and 6 Zn at 2.75 to 2.89 Å. At a charge of 0, with four unpaired electrons and 92% of the atoms' spin on one Cr, it has 3 S at 2.33 to 2.81 Å, 1 Zn at 2.38 Å and 1 Se at 2.73 Å.", "These energies put the crystal 8 meV per atom above its competing phases of other formulas, which is within the functional's error, so it is taken as level with them, which narrows the chemical potentials' range or fixes them. From its element at 0 K, whatever else that would form, it costs 0.06 eV less.", "At a charge of +2 the defect can capture an electron from the conduction-band bottom, which frees 2.05 eV. The atoms then rearrange, by 18.0 amu^½ Å in mass-weighted distance, and give 0.54 eV to phonons, so the emission peaks at 1.51 eV. Of that relaxation, 0.11 eV is the correction for the cell's size, mostly for the ions' polarisation beyond it. The motion and its forces are only those within the cell. An atom moves by 1.5 Å or more, even to the nearest copy of the final structure. Any error in HSE06's gap passes into these energies. So this capture's relaxation probably includes a step from one well to another, which one pair of parabolas doesn't describe, and no phonon energy, Huang–Rhys factor, barrier or width is given. This isn't the light of a transition within Cr's own d or f shells, which wasn't calculated. In our tests of an earlier version of this method in GaN, emission peaks were 0.15 to 0.9 eV too low, or 4 to 26% of its gap.", "At a charge of −3 and −4 at least one starting structure didn't settle, or moved atoms too far out for this cell, and is left out. Where Cr has a partly filled d or f shell, its levels are less sure, since r²SCAN misplaces such a shell. That near the valence-band top, and at so high a charge, (+3/+2) may not lie in the gap at all, given the error of the correction for the cell's size.", "With the Fermi level at the valence-band top, the formation energy is 0.31 eV at a charge of +4, 14.29 eV at −3 and 19.40 eV at −4. By these runs those charges are never stable, and in a larger cell the defect may not keep them.", "No formation energy is given at a charge of +6, where the spin that lay lowest in PBEsol had some of its charge in a band, so that the one that was kept may be an excited state.", "With the Fermi level less than 0.28 eV above the valence-band top its energy is below zero, so it would form until it had pushed the Fermi level back.", "The size correction reaches 2.4 eV in the first supercell, so the energy at a charge of +3 is less sure. The level (+3/+2) lies inside r²SCAN's own valence band, and would leave the gap if it moved with that edge to HSE06's. HSE06 often makes so wide a gap too narrow, by a few tenths of an eV or, in the widest, by over 2 eV, so levels may lie further from one edge or both than is given, and one just inside the true gap may be missed. The edges' error also passes into the formation energies of charged states, and of those with a shallow or localised carrier.", "The chemical potentials rest on energies at 0 K in r²SCAN, by our DFT code, of the elements, the host and any competing phases, each relaxed within its symmetry and searched for lower magnetic states in small cells. Those phases were picked from lists of known and predicted crystals by earlier calculations and learned potentials' estimates, so one may have been missed. Unmeasured cells that seem to be only the host with a little of the guest weren't counted.", "The potentials depend on a compound of which our lists have no measured structure. If it isn't really so stable, the defect would usually cost less."], "on HSE06": ["Our DFT code then relaxed the perfect cell and twelve of the defect's structures in HSE06, on the same lattice. The perfect cell's atoms hardly moved. The valence-band top and the gap of 3.03 eV are HSE06's by our DFT code for the crystal's own cell, whose atoms were relaxed likewise, but on a k-mesh and with its symmetry kept. That hardly changed the gap.", "At each structure's end our DFT code searched for a lower electronic state, with the net spin free. The atoms were held in that search, so it can miss a state that is lower only once they have moved. At a charge of +6 it found a state 0.28 eV lower, with a net moment of 0.0 μB, which isn't counted, since a carrier is in a band or a wide orbital there, which gains too much by exchange with itself in so small a cell.", "At a charge of 0 the defect was also relaxed from the structure and spin that it has in DD-RSH-CAM, which gave no clearly lower state that it holds tightly.", "With r²SCAN, VASP also relaxed the states that are stable or nearly so in a larger supercell, of 96 atoms whose images lie 13.4 Å apart, and corrected them likewise. That changed their energies by −0.03 eV at +3, +0.03 eV at +2, +0.02 eV at +1, −0.01 eV at 0 and −0.11 eV at −1. HSE06 wasn't run in that cell, and its energies at those charges are given the same changes. Any other charge takes the change of the nearest one that was repeated.", "As the Fermi level rises through the gap, the defect's charge goes from +2 to +1, then 0. (+2/+1) lies 1.10 eV above the valence-band top and 1.94 eV below the conduction-band bottom. (+1/0) isn't settled: at a charge of 0, a further electron may well be held like the one before it, but this method can't show by how much. It isn't known whether the defect can turn negative.", "Counting from the valence-band top, the study from r²SCAN's energies, in the same gap, has (+3/+2) at 0.13 eV; (+2/+1) at 0.98 eV; (+1/0) at 2.92 eV.", "At a charge of +2, with four unpaired electrons and 90% of the atoms' spin on one Cr, it has 2 Se at 2.60 Å, 4 S at 2.65 to 2.71 Å and 4 Zn at 2.68 Å. At a charge of +1, with five unpaired electrons and 81% of the atoms' spin on one Cr, it has 3 S at 2.42 Å, 1 Se at 2.54 Å and 6 Zn at 2.77 to 2.89 Å.", "The defect's own relaxation in HSE06 gained 0.07 eV at +6, 0.01 eV at +4, 0.02 eV at +3, 0.01 eV at +2, 0.01 eV at +1, 0.01 eV at 0, 0.01 eV at −1, 0.05 eV at −2, 0.04 eV at −3 and 0.03 eV at −4.", "At a charge of +2 the defect can capture an electron from the conduction-band bottom, which frees 1.94 eV. The atoms then rearrange, by 18.2 amu^½ Å in mass-weighted distance, and give 0.58 eV to phonons, so the emission peaks at 1.36 eV. Of that relaxation, 0.13 eV is the correction for the cell's size, mostly for the ions' polarisation beyond it. The motion and its forces are only those within the cell. An atom moves by 1.5 Å or more, even to the nearest copy of the final structure. Any error in HSE06's gap passes into these energies. So this capture's relaxation probably includes a step from one well to another, which one pair of parabolas doesn't describe, and no phonon energy, Huang–Rhys factor, barrier or width is given. This isn't the light of a transition within Cr's own d or f shells, which wasn't calculated. This hybrid's light, as it's calculated here, wasn't checked against measurement.", "At a charge of −3 and −4 at least one starting structure didn't settle, or moved atoms too far out for this cell, and is left out. Where Cr has a partly filled d or f shell, its levels are less sure, since its starting structures and spins come from semilocal functionals, and a hybrid too can misplace such a shell.", "These further numbers aren't settled. By HSE06's own states, at +6, +4, +3, +2, +1, 0, −1, −2, −3 and −4, (+1/0) lies 0.06 eV inside the conduction band.", "HSE06 often makes so wide a gap too narrow, by a few tenths of an eV or, in the widest, by over 2 eV, so levels may lie further from one edge or both than is given, and one just inside the true gap may be missed."], "on DD-RSH-CAM": ["Our DFT code then relaxed the perfect cell and twelve of the defect's structures in DD-RSH-CAM, on the same lattice. The perfect cell's atoms hardly moved. The valence-band top and the gap of 3.71 eV are DD-RSH-CAM's by our DFT code for the crystal's own cell, whose atoms were relaxed likewise, but on a k-mesh and with its symmetry kept. That widened the gap by 0.01 eV. DD-RSH-CAM's share of exact exchange falls from 100% at short range to 18% at long range, which is the inverse of the crystal's electronic permittivity, and is half way between at 0.4 Å.", "At each structure's end our DFT code searched for a lower electronic state, with the net spin free. The atoms were held in that search, so it can miss a state that is lower only once they have moved. For the states that count it found none more than 0.03 eV lower.", "At a charge of 0 the defect was also relaxed from the structure and spin that it has in HSE06, which gave no clearly lower state that it holds tightly.", "With r²SCAN, VASP also relaxed the states that are stable or nearly so in a larger supercell, of 96 atoms whose images lie 13.4 Å apart, and corrected them likewise. That changed their energies by −0.03 eV at +3, +0.03 eV at +2, +0.02 eV at +1, −0.01 eV at 0 and −0.11 eV at −1. DD-RSH-CAM wasn't run in that cell, and its energies at those charges are given the same changes. Any other charge takes the change of the nearest one that was repeated.", "As the Fermi level rises through the gap, the defect's charge seems to go from +2 to +1, then −1. (+2/+1) lies 1.80 eV above the valence-band top and 1.91 eV below the conduction-band bottom. (+1/−1) isn't settled: at a charge of 0, a further electron may well be held like the one before it, but this method can't show by how much. Whatever that state's energy, the charges +1 and −1 cross 3.63 eV above the valence-band top and 0.08 eV below the conduction-band bottom, so the donor level is at least that deep. The charge of −1 may not be stable at all, since the state at a charge of 0 may lie lower.", "Counting from the valence-band top, the study from r²SCAN's energies, in HSE06's gap of 3.0 eV, has (+3/+2) at 0.13 eV; (+2/+1) at 0.98 eV; (+1/0) at 2.92 eV. That puts (+3/+2) 2.90 eV, (+2/+1) 2.05 eV and (+1/0) 0.12 eV below HSE06's conduction-band bottom.", "At a charge of +2, with four unpaired electrons and 92% of the atoms' spin on one Cr, it has 2 Se at 2.62 Å, 4 S at 2.65 to 2.71 Å and 4 Zn at 2.70 Å. At a charge of +1, with five unpaired electrons and 84% of the atoms' spin on one Cr, it has 3 S at 2.42 Å, 1 Se at 2.54 Å and 6 Zn at 2.78 to 2.89 Å. At a charge of −1, with five unpaired electrons and 86% of the atoms' spin on one Cr, it has 2 S at 2.45 to 2.49 Å, 4 Zn at 2.58 to 2.95 Å and 2 Se at 2.58 to 2.97 Å, and one Zn atom has moved 1.4 Å away from it.", "In DD-RSH-CAM some of the charge is in a band at a charge of +6, so that state is left out.", "The defect's own relaxation in DD-RSH-CAM gained 0.02 eV at +4, 0.06 eV at +3, 0.03 eV at +2, 0.02 eV at +1, 0.07 eV at 0, 0.05 eV at −1, 0.15 eV at −2, 0.14 eV at −3 and 0.12 eV at −4.", "At a charge of +2 the defect can capture an electron from the conduction-band bottom, which frees 1.91 eV. The atoms then rearrange, by 18.2 amu^½ Å in mass-weighted distance, and give 0.43 eV to phonons, so the emission peaks at 1.48 eV. Of that relaxation, 0.13 eV is the correction for the cell's size, mostly for the ions' polarisation beyond it. The motion and its forces are only those within the cell. An atom moves by 1.5 Å or more, even to the nearest copy of the final structure. Any error in DD-RSH-CAM's gap passes into these energies. So this capture's relaxation probably includes a step from one well to another, which one pair of parabolas doesn't describe, and no phonon energy, Huang–Rhys factor, barrier or width is given. This isn't the light of a transition within Cr's own d or f shells, which wasn't calculated. This hybrid's light, as it's calculated here, wasn't checked against measurement.", "At a charge of −3 and −4 at least one starting structure didn't settle, or moved atoms too far out for this cell, and is left out. Where Cr has a partly filled d or f shell, its levels are less sure, since its starting structures and spins come from semilocal functionals, and a hybrid too can misplace such a shell.", "These further numbers aren't settled. By DD-RSH-CAM's own states, at +6, +4, +3, +2, +1, 0, −1, −2, −3 and −4, (+1/0) lies 0.01 eV inside the conduction band."]}, "run_times": ["HSE06 single point, with a search for lower states, in our DFT code, 2 runs (48 to 49 atoms): 203 to 348 s each on 8 vCPUs (Intel Xeon).", "HSE06 relaxation, with a search for lower states, in our DFT code, 14 runs (48 to 49 atoms): 95 to 1,419 s each on 8 vCPUs (AMD EPYC, Intel Xeon).", "HSE06 band edges of the host in our DFT code, 2 runs (8 atoms): 11 s each on 16 vCPUs (AMD EPYC).", "HSE06 relaxation of the host's own cell in our DFT code (8 atoms): 12 s on 8 vCPUs (AMD EPYC).", "DD-RSH-CAM single point, with a search for lower states, in our DFT code, 2 runs (48 to 49 atoms): 304 to 465 s each on 8 vCPUs (Intel Xeon).", "DD-RSH-CAM relaxation, with a search for lower states, in our DFT code, 15 runs (48 to 49 atoms): 240 to 3,152 s each on 8 vCPUs (AMD EPYC, Intel Xeon).", "DD-RSH-CAM band edges of the host in our DFT code, 2 runs (8 atoms): 13 to 14 s each on 16 vCPUs (AMD EPYC).", "DD-RSH-CAM relaxation of the host's own cell in our DFT code (8 atoms): 11 s on 8 vCPUs (AMD EPYC).", "HSE06 single point of a reference in our DFT code (2 atoms): 29 s on 8 vCPUs (AMD EPYC).", "r²SCAN single point, with a search for lower states, in our DFT code, 5 runs (48 to 49 atoms): 28 to 174 s each on 8 vCPUs (AMD EPYC, Intel Xeon).", "r²SCAN single point of a reference in our DFT code (2 atoms): 8 s on 8 vCPUs (AMD EPYC)."]}